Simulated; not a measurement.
{"formula": "Ba2AgSe3", "space_group": "Cmcm", "property": "band gap", "method": {"name": "HSE06, without phonons or spin–orbit coupling", "program": "dft", "known_error": "In our tests HSE06 closed several narrow gaps, of up to 0.3 eV, and an optical one of 0.75 eV. A zero can also be false where the real crystal has a lower symmetry."}, "notes": ["The calculation keeps the crystal's symmetry, so it could miss a gap that needs orbitals or charges to order, or atoms to pair."], "structure": {"cell": {"a": 4.541, "b": 13.227, "c": 12.352}, "sites": [["Ag", "4c", 0, 0.4639, 0.25], ["Ba", "4a", 0, 0, 0], ["Ba", "4c", 0, 0.7456, 0.25], ["Se", "4c", 0, 0.0634, 0.25], ["Se", "8f", 0, 0.3386, 0.0824]], "relaxed_in": "r²SCAN+rVV10", "starting_structure": "a calculated one from the Alexandria database"}, "values": {"band_gap_eV": 0.0}, "ground_state": {"method": "r²SCAN+rVV10", "program": "dft", "energy_above_hull_meV_per_atom": 119, "band_gap_eV": 0.0, "magnetic_order": "none"}, "run_times": {"this_property": ["HSE06 single point with band energies (12 atoms, 48 k-points, bands at 7 k-points): 47 s on 16 vCPUs (Intel Xeon).", "HSE06 single point (12 atoms, 48 k-points): 35 s on 16 vCPUs (Intel Xeon).", "Together these used 22 vCPU-minutes."]}}